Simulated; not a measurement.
{"formula": "Ca11Cu4In9", "space_group": "Cmmm", "property": "electric field gradients and quadrupole couplings", "method": {"name": "r²SCAN", "program": "dft", "known_error": "In our tests on 74 crystals, 83 quadrupole couplings of various elements lay typically 10% from the measured ones, and within 25% four times in five, though small ones can be far off."}, "notes": ["The gradients are for atoms at rest. Vzz is the tensor's principal value of largest size. A coupling is the size of eQVzz/h, for the isotope's tabulated quadrupole moment Q (Stone, IAEA, INDC(NDS)-0833, 2021). A site's number counts its element's sites in the structure's order.", "Spin–orbit coupling is left out, which can move the gradients at and beside In. In our tests it moved some heavy elements' by next to nothing, and Bi's in Bi₂Se₃ by over half."], "structure": {"cell": {"a": 14.882, "b": 22.35, "c": 3.677}, "sites": [["Ca", "2a", 0, 0, 0], ["Ca", "4g", 0.3115, 0, 0], ["Ca", "4i", 0, 0.1623, 0], ["Ca", "4i", 0, 0.3759, 0], ["Ca", "8p", 0.2366, 0.174, 0], ["Cu", "8q", 0.1562, 0.3964, 0.5], ["In", "2c", 0.5, 0, 0.5], ["In", "8q", 0.1017, 0.271, 0.5], ["In", "8q", 0.154, 0.0692, 0.5]], "relaxed_in": "r²SCAN", "starting_structure": "a calculated one from the Alexandria database"}, "values": {"sites": {"Ca1": {"Vzz_1e21_V_per_m2": 1.45, "asymmetry": 0.3, "isotope": "43Ca", "quadrupole_coupling_size_MHz": 1.43, "highest_NQR_line_MHz": 0.304}, "Ca2": {"Vzz_1e21_V_per_m2": 0.8, "asymmetry": 0.02, "isotope": "43Ca", "quadrupole_coupling_size_MHz": 0.791, "highest_NQR_line_MHz": 0.17}, "Ca3": {"Vzz_1e21_V_per_m2": -0.77, "asymmetry": 0.69, "isotope": "43Ca", "quadrupole_coupling_size_MHz": 0.761, "highest_NQR_line_MHz": 0.155}, "Ca4": {"Vzz_1e21_V_per_m2": 0.77, "asymmetry": 0.23, "isotope": "43Ca", "quadrupole_coupling_size_MHz": 0.762, "highest_NQR_line_MHz": 0.162}, "Ca5": {"Vzz_1e21_V_per_m2": 0.63, "asymmetry": 0.79, "isotope": "43Ca", "quadrupole_coupling_size_MHz": 0.623, "highest_NQR_line_MHz": 0.125}, "Cu": {"Vzz_1e21_V_per_m2": 6.41, "asymmetry": 0.67, "Vzz_axis": "along c", "isotope": "63Cu", "quadrupole_coupling_size_MHz": 34.1, "highest_NQR_line_MHz": 18.3}, "In1": {"Vzz_1e21_V_per_m2": 8.91, "asymmetry": 0.07, "isotope": "115In", "quadrupole_coupling_size_MHz": 166, "highest_NQR_line_MHz": 27.7}, "In2": {"Vzz_1e21_V_per_m2": 11.6, "asymmetry": 0.24, "isotope": "115In", "quadrupole_coupling_size_MHz": 216, "highest_NQR_line_MHz": 35.8}, "In3": {"Vzz_1e21_V_per_m2": 10.3, "asymmetry": 0.48, "isotope": "115In", "quadrupole_coupling_size_MHz": 192, "highest_NQR_line_MHz": 31.5}}}, "ground_state": {"method": "r²SCAN", "program": "dft", "energy_above_hull_meV_per_atom": 39, "magnetic_order": "none"}, "notes_on_the_results": {"notes": ["By Löwdin's projections, Cu's d orbitals hold 9.77 electrons, and dxy + dx²−y² − (dxz + dyz)/2 − dz² is 0.00, with z along the axis of Vzz. These counts move charge from anions to cations, so they compare only between sites with like neighbours, and to about 0.03 electron. A positive imbalance makes Vzz more positive, but uneven p orbitals, which aren't counted, often outweigh it.", "At Ca1, Ca2, Ca3, Ca4, Ca5, In1, In2 and In3, a coarser mesh of k-points may change the gradient by up to a quarter, or by 0.04 × 10²¹ V/m² where it is small."]}, "run_times": {"this_property": ["r²SCAN single point with electric field gradients, 2 runs (24 atoms): 13 s (168 k-points) and 54 s (288 k-points) on 16 vCPUs.", "r²SCAN single point (24 atoms, 168 k-points): 58 s on 16 vCPUs (Intel Xeon).", "Together these used 33 vCPU-minutes."]}}